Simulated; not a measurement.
{"formula": "Mn3Pd7", "space_group": "C2/m", "property": "surface energy and work function", "of": {"face": "(0 0 1)", "terminations": ["Mn, with Pd at 0.62 Å and Pd at 1.01 Å beneath it as cut", "Pd, with Pd at 0.39 Å and Pd at 1.08 Å beneath it as cut"]}, "method": {"name": "r²SCAN on a slab", "program": "dft", "known_error": "In our r²SCAN tests on four faces of Fe and Ni, work functions were 0.25 to 1.0 eV too low, and Fe's mean surface energy matched measurement; other magnets' are untested."}, "notes": ["The slab was started in the crystal's magnetic order, and no other was tried at the face.", "The surface stress is rough: in our test on one face of a metal, it went from 0.8 to 1.9 N/m with the mesh and the thickness.", "The moments are sizes, for each element's outermost atoms, however deep those lie. Each is within a sphere whose radius is about 0.4 of its atom's shortest bond, so a change in that bond at the face changes the value by that alone.", "The cut breaks 28.9 Mn–Pd (2.73 to 2.82 Å) and 28.9 Pd–Pd (2.75 to 2.82 Å) bonds per nm², for the two new faces together.", "The slab's two sides differ, so its energy and stress are their means, and any pair of numbers is in the order of the terminations.", "The slab is bare and stoichiometric. A learned potential (PET-OMat) chose its cut and starting positions, from which r²SCAN relaxed it, with its middle held. A reconstruction may have been missed, and no other thickness was tried.", "The remaining notes are on the crystal's structure and ground state.", "r²SCAN can give a metal moments that are too large, or that the real one lacks, and can choose the wrong order."], "structure": {"cell": {"a": 14.05, "b": 3.941, "c": 5.501, "beta": 102.68}, "sites": [["Mn", "2a", 0, 0, 0], ["Mn", "4i", 0.1954, 0, 0.6119], ["Pd", "2c", 0, 0, 0.5], ["Pd", "4i", 0.2028, 0, 0.1146], ["Pd", "4i", 0.3949, 0, 0.6848], ["Pd", "4i", 0.4023, 0, 0.1879]], "relaxed_in": "r²SCAN", "starting_structure": "a calculated one from the Open Quantum Materials Database", "slab": {"atoms": 40, "thickness_A": 10.7, "surface_cell": {"a": 3.94, "b": 14.05, "gamma": 90.0}}}, "values": {"mean_surface_energy_J_per_m2": 1.79, "work_function_eV": [4.23, 4.59], "mean_tensile_surface_stress_averaged_over_directions_N_per_m": 1.1, "outer_atoms_move_out_from_slab_middle_A": [{"Mn": -0.22}, {"Pd": -0.15}], "moment_within_spheres_of_topmost_atoms_μB": [{"Mn": 4.29}, {"Mn": 4.15}], "their_moment_within_spheres_in_the_crystal_μB": [{"Mn": 4.19}, {"Mn": 4.15}]}, "ground_state": {"method": "r²SCAN", "program": "dft", "energy_above_hull_meV_per_atom": 8, "magnetic_order": "antiferromagnetic"}, "notes_on_the_results": {"notes": ["Another cut of this face gives 1.79 J/m²."]}, "run_times": {"this_property": ["The learned potential PET-OMat, first guess at the structure, which DFT may not use (20 atoms): 8 s on 4 vCPUs (Intel Xeon).", "The learned potential PET-OMat, screening and relaxations of candidate slabs, 3 runs (at most 96 atoms): from 29 s (1 face) to 2.7 min (13 faces) on 16 vCPUs, summing to 4.7 min.", "r²SCAN relaxation in a fixed cell, 4 runs (spin-polarised, cell with vacuum): from 47 s (20 atoms, 70 k-points, 4 steps) to 3.5 min (60 atoms, 21 k-points, 6 steps) on 16 vCPUs (AMD EPYC), summing to 8.2 min.", "r²SCAN single point, 7 runs (spin-polarised): from 52 s (20 atoms, 700 k-points) to 3.0 min (40 atoms, 56 k-points, cell with vacuum) on 16 vCPUs (AMD EPYC), summing to 13 min.", "Together these used 6.8 vCPU-hours.", "These runs were for 4 cuts of its faces together."]}}